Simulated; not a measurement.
{"formula": "Cs3PaTe4", "space_group": "Cmmm", "property": "refractive index and optical absorption", "method": {"name": "r²SCAN+rVV10 by independent particles, moved to HSE06's gap, without excitons, local fields, phonons or spin–orbit coupling", "program": "dft", "known_error": "In our tests on 54 crystals with direct gaps over 1.2 eV, it missed the refractive index measured below the gap by 3% on average, while Abbe numbers were about a quarter too high, and absorption near the edge was often only half the measured."}, "notes": ["If p, d or f levels of Pa and Te form a band edge, spin–orbit coupling mixes them, which can brighten a weak or forbidden transition, though not one that parity forbids, and can shrink the spread between polarisations. r²SCAN+rVV10 misplaces the f levels of Pa, so the transitions from or to them are unreliable.", "The onsets share the error of HSE06's gap. In our three tests on gaps that end in an empty f level, HSE06 without spin–orbit coupling lay 0 to 1.1 eV above the measured optical gap.", "Coordinates of k are in the reciprocal axes of the conventional cell.", "The remaining notes are on the crystal's structure and ground state.", "Few compounds of Pa have been made, so a missing competing phase is likelier than usual.", "The ground state's two gaps alone don't show whether spin–orbit coupling has inverted the bands.", "Without spin–orbit coupling, a narrow gap in r²SCAN+rVV10 of a compound of Sb, Te, Hg or Tl can be too wide as well as too narrow.", "With spin–orbit coupling a gap in r²SCAN+rVV10 is usually too narrow, unless the bands are inverted, so it needn't be nearer the real one than the gap without."], "caution": "Some of these results are doubtful; see the notes after them.", "values": {"refractive_index_at_long_wavelengths": 2.35, "electronic_permittivity": 5.54, "refractive_index_at_589_nm": 2.75, "refractive_index_at_589_nm_by_polarisation": {"along a": 2.59, "along b": 2.98, "along c": 2.69}, "birefringence_at_long_wavelengths": 0.24, "birefringence_at_589_nm": 0.395, "abbe_number": null, "onset_of_direct_absorption_at_1_per_μm_eV": 1.8, "onset_above_band_gap_eV": 0.3, "onset_of_direct_absorption_at_10_per_μm_eV": 2.26, "direct_absorption_at_589_nm_per_μm": 6.3, "efficiency_of_an_ideal_solar_cell_0.5_μm_thick_by_direct_absorption_percent": 21.9}, "structure": {"cell": {"a": 10.778, "b": 14.625, "c": 4.716}, "sites": [["Cs", "2a", 0, 0, 0], ["Cs", "4f", 0.25, 0.25, 0.5], ["Pa", "2b", 0.5, 0, 0], ["Te", "4h", 0.3108, 0, 0.5], ["Te", "4i", 0, 0.3008, 0]], "relaxed_in": "r²SCAN+rVV10", "starting_structure": "a calculated one from the Alexandria database"}, "ground_state": {"method": "r²SCAN+rVV10", "program": "dft", "energy_above_hull_meV_per_atom": 49, "magnetic_order": "none"}, "notes_on_the_results": {"notes": ["Every transition is moved up by 0.71 eV, which makes the least direct gap 1.67 eV, as in HSE06. The band gap in HSE06 is 1.50 eV, and without phonons nothing is absorbed between the two.", "The transition across r²SCAN+rVV10's least direct gap, at the zone-boundary point k = (0, 0, 0.5), is forbidden or nearly so: its Kane energy 2|p|²/m is under 0.01 eV. The first transition at that point whose mean Kane energy is 1 eV or more lies 2.94 eV higher.", "Some polarisation reaches 1 per μm at 1.75 eV, and at 2.08 eV all of them do, a spread of 0.33 eV. By axis, it is first reached at 2.08 eV along a, 1.88 eV along b and 1.75 eV along c.", "Up to 9 eV, the mean ε₂, smoothed by 0.1 eV, has 5 peaks, of which the lowest in energy and the most prominent are 3.6 at 2.5 eV, 6.1 at 4.2 eV, 5.0 at 5.1 eV and 5.4 at 6.9 eV.", "Light of 589 nm lies above the direct gap, so the index there is the real part of a complex one, which we haven't tested and which can change fast with the wavelength. The mean index doesn't rise from 656 nm to 486, where it is 2.79 and 2.56, so it has no Abbe number.", "Sunlight (AM1.5G) offers 28.9 mA/cm² above the band gap of 1.50 eV, of which a film 500 nm thick on a mirror, with no reflection at its front, absorbs 19.9 by direct transitions. With only the radiative loss of a perfect absorber with that gap, a film's efficiency would be 21.9%.", "Spin–orbit coupling, which is left out, narrows the least direct gap by 0.18 eV, and may move the onsets by as much. The absorption at 589 nm could then be much stronger.", "The remaining notes are on the crystal's structure and ground state.", "Another structure of this formula, one built by analogy with a form of Na₃PaTe₄, in space group P2/c, lies 46 meV per atom below the crystal."]}, "run_times": {"this_property": ["HSE06 single point with band energies (8 atoms, 54 k-points, bands at 6 k-points): 2.7 min on 16 vCPUs (AMD EPYC).", "r²SCAN+rVV10 single point with independent-particle optics (8 atoms, 96 k-points, 24-point k-mesh for the optics, 125 bands, k·p interpolation between the k-points): 1.9 min on 4 vCPUs (Intel Xeon).", "r²SCAN+rVV10 single point with independent-particle optics (8 atoms, 96 k-points, 1 k-point for the optics, 28 empty bands): 71 s on 4 vCPUs (Intel Xeon).", "Together these used 56 vCPU-minutes."]}}